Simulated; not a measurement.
{"formula": "In2O3", "space_group": "Ia-3", "property": "point defect", "of": {"defect": "interstitial O"}, "method": {"name": "r²SCAN supercell at one k-point, searched from several starting structures in PBEsol, relaxed in VASP, given its energies by single points in our DFT code, corrected for its size, and set against HSE06's band edges, with VASP's changes of energy in a larger supercell of 160 atoms", "program": "VASP 6.6.1 for the supercells' structures, with our DFT code for their energies, our DFT code for the band edges and the permittivity, and pydefect 0.10.1 for the correction", "known_error": "This sort of defect wasn't checked systematically, but donors' levels deeper than 0.1 eV were 0.4 eV from measured ones on average, and anion vacancies' 0.6 eV; formation energies were 0.5 eV off for Schottky and Frenkel pairs, nearly all in halides, and a like calculation of neutral oxygen vacancies was 0.8 eV off; those tests had no larger supercell. All those tests but the oxygen vacancies' had VASP's energies for the supercells, and not our DFT code's. The cells weren't relaxed again in our DFT code, which would usually change the energies only slightly. A capture's relaxation and emission peak are more sensitive to that."}, "notes": ["O₂ is taken as no richer than at 1000 K and 1 bar, and all else is at 0 K.", "The remaining notes are on the crystal's structure and ground state.", "The gap of an oxide of Zn, Cd, In or tetravalent Sn in r²SCAN is often half the real one."], "caution": "Some of these results are doubtful; see the notes after them.", "structure": {"cell": {"a": 10.158}, "sites": [["In", "8a", 0, 0, 0], ["In", "24d", 0.2839, 0, 0.25], ["O", "48e", 0.0954, 0.1402, 0.6321]], "relaxed_in": "r²SCAN", "starting_structure": "a measured one from the Crystallography Open Database"}, "values": {"host_band_gap_eV": 2.6, "stable_charges": [2, 1, 0, -2], "transition_levels": [{"charges": "+2/+1", "above_valence_band_eV": 0.43, "below_conduction_band_eV": 2.17}, {"charges": "+1/0", "above_valence_band_eV": 1.03, "below_conduction_band_eV": 1.57}, {"charges": "0/-2", "above_valence_band_eV": 2.37, "below_conduction_band_eV": 0.23}], "formation_energy_with_fermi_level_at_valence_band_top_eV": {"+2": 1.36, "+1": 1.78, "0": 2.81, "-1": 5.4, "-2": 7.55}, "formation_energy_with_fermi_level_in_mid_gap_eV": 2.81, "growth_for_these_energies": {"favours_the_defect": "most", "chemical_potentials_from_elements_at_0_K_eV": {"O": -1.1}, "in_equilibrium_with": ["O₂ gas at 1000 K and 1 bar"]}, "opposite_growth": {"chemical_potentials_from_elements_at_0_K_eV": {"O": -3.07}, "in_equilibrium_with": ["solid InO from Alexandria"], "adds_to_formation_energy_eV": 1.97}, "unpaired_electrons": {"+2": 0, "+1": 1, "0": 0, "-2": 0}, "capture_of_a_carrier": {"charge_before": 1, "captures": "electron", "zero_phonon_line_eV": 1.56, "relaxation_energy_eV": null, "mean_phonon_energy_meV": null, "huang_rhys_factor": null, "classical_barrier_to_nonradiative_capture_eV": null, "emission_peak_if_radiative_eV": null, "emission_width_at_300_K_eV": null}}, "ground_state": {"method": "r²SCAN", "program": "our DFT code", "energy_above_hull_meV_per_atom": 0, "magnetic_order": "none"}, "notes_on_the_results": {"notes": ["Charges from +2 to −2 were calculated, in a supercell of 80 atoms whose images lie 10.2 Å apart. There, at one mean-value k-point, away from Γ, VASP relaxed 22 defect structures with PBEsol, and then, with r²SCAN, the best at each charge that the defect held. A relaxation stops, often at its first step in the second functional, once it is predicted to gain under 4 meV more in the first or 8 meV in the second, and that gain is counted. One that runs out of steps may have up to 50 meV left. The size correction (after Kumagai and Oba) uses a static permittivity of 10.5.", "Aligned by the mean electrostatic potential, HSE06's valence-band top lies 0.72 eV below r²SCAN's, and its conduction-band bottom 0.21 eV above r²SCAN's, whose gap is 1.66 eV with the supercell's settings. Unless it is said below, a deep level stays put while those edges move, so its depth changes by that edge's shift.", "The formation energies and levels are from single points in our DFT code with r²SCAN, at the same k-point, on the structures that VASP relaxed: the perfect cell's and the defect's at charges of +2, +1, 0, −1 and −2. The elements' energies are our DFT code's too, as the chemical potentials are. The structures, the spins, the orbitals that decide which states count, the changes in the larger supercell and the relaxation that follows a capture are VASP's. So are r²SCAN's own gap and band edges above, and the energy by which the perfect crystal traps a carrier, which therefore compares only roughly with the energies here.", "With r²SCAN, VASP also relaxed the states that are stable or nearly so in a larger supercell, of 160 atoms whose images lie 14.4 Å apart, and corrected them likewise. That changed their energies by +0.08 eV at +2, −0.01 eV at +1, −0.02 eV at 0, −0.16 eV at −1 and −0.33 eV at −2. The results include those changes, while the structures, the relaxation that follows a capture and any other state's energy are the first cell's. Counting from the valence-band top, the first cell alone gave (+2/+1) at 0.51 eV; (+1/0) at 1.05 eV; (0/−2) at 2.52 eV. A still larger cell might move (0/−2) by up to as much again, either way.", "The level (0/−2) takes more than one electron at once (negative U), and there the charge −1 lies 0.22 eV higher.", "At a charge of −2, it has 4 In at 2.13 to 2.21 Å and 3 O at 2.53 Å. At a charge of 0, it has 1 O at 1.51 Å. At a charge of +1, with one unpaired electron and 65% of the atoms' spin on two O, it has 1 O at 1.42 Å. At a charge of +2, it has 2 O at 1.46 to 1.49 Å.", "From its element at 0 K, whatever else that would form, it costs 1.10 eV less.", "At a charge of +1 the defect can capture an electron from the conduction-band bottom, which frees 1.56 eV. The energy that the atoms then give to phonons is too sensitive to the small forces that were left on the initial structure, so it isn't given, and nor is what follows from it. Any error in HSE06's gap passes into these energies.", "That near the conduction-band bottom, and at so high a charge, (0/−2) may not lie in the gap at all, given the error of the correction for the cell's size.", "The level (+2/+1) lies inside r²SCAN's own valence band, and would leave the gap if it moved with that edge to HSE06's. By this method, the last hole at a charge of +2 is bound hardly more deeply, if at all, than one that traps itself in the perfect crystal, which gains 0.34 eV with its self-interaction avoided. So it may belong or pass to the host, and that charge may not be stable. Each charge's spin was chosen in PBEsol, at a k-point that splits degenerate levels, so a higher one may be the true one. Only its likeliest places were calculated, so a lower one may have been missed. Only the nearest neighbours are listed, so longer bonds may be left out. HSE06 often makes so wide a gap too narrow, by a few tenths of an eV or, in the widest, by over 2 eV, so levels may lie further from one edge or both than is given, and one just inside the true gap may be missed. The edges' error also passes into the formation energies of charged states, and of those with a shallow or localised carrier."]}, "run_times": {"this_property": ["Our DFT code, r²SCAN single point, 7 runs: from 7 s (40 atoms, 3×3×3 k-mesh) to 2.6 min (81 atoms, 1 k-point, spin-polarised, charged cell) on 4 vCPUs, summing to 9.7 min.", "Our DFT code, HSE06 single point with band energies (40 atoms, 3×3×3 k-mesh, bands at 4 k-points): 1.7 min on 32 vCPUs (AMD EPYC).", "Our DFT code, r²SCAN single point with band energies (40 atoms, 32 k-points, bands at 4 k-points): 18 s on 4 vCPUs (AMD EPYC).", "Our DFT code, r²SCAN DFPT Γ-point phonons, permittivity and Born charges with their ground state (40 atoms, 3×3×3 k-mesh, 3×3×3 k-mesh for the density and further k-points of its own for the field's response): 2.6 min on 16 vCPUs (AMD EPYC).", "pydefect, finite-size charge corrections, 24 runs: 2 to 3 s each on 4 vCPUs, summing to 50 s.", "Its runs, timed or not, include those on the perfect crystal, and any on an element, but not those behind its hull of competing phases."]}}